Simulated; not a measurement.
{"formula": "Y5P4S", "space_group": "I4/m", "property": "optical response and colour of a metal", "method": {"name": "r²SCAN", "program": "dft", "known_error": "In our tests on 21 metals, its reflectance near 633 nm missed the measured one by 4 percentage points in the median, but by 19 to 28 in copper, TiN and AuAl₂, and in an earlier test by 38 in VN."}, "notes": ["The spectrum is that of independent particles, without local fields or spin–orbit coupling. The free electrons' damping isn't calculated, but taken as 0.1 eV. The transitions between bands are smeared by 0.1 eV, and their lifetimes, which would smooth peaks and dips, are left out.", "A reflectance is a flat surface's at normal incidence, and the colour is that of its mirror reflection in daylight. They and ε are means over polarisations. The film is free-standing and has that mean ε, and the sunlight is AM1.5G. The sphere is far smaller than the wavelength, and a value for a range is a mean over photon energy.", "The lowest plasmon is taken as the first energy at which ε₁ rises through zero with an ε₂ under 2, or under 5 if that zero is sharp. The strongest peak of energy loss can lie far higher."], "structure": {"cell": {"a": 8.939, "c": 5.646}, "sites": [["Y", "2a", 0, 0, 0], ["Y", "8h", 0.1961, 0.3983, 0], ["P", "8h", 0.1005, 0.7015, 0], ["S", "2b", 0, 0, 0.5]], "relaxed_in": "r²SCAN", "starting_structure": "a calculated one from the Alexandria database"}, "values": {"unscreened_plasma_energy_of_free_electrons_eV": 3.63, "polarisation_of_plasmon_and_onset": "none, as they are those of the mean ε", "lowest_plasmon_eV": 1.17, "interband_onset_eV": null, "width_of_clear_window_above_plasmon_eV": 0.47, "reflectance_percent": {"450 nm": 33, "550 nm": 32, "633 nm": 31, "650 nm": 31}, "permittivity_at_633_nm": {"ε1": 9.7, "ε2": 6.1}, "interband_ε2": {"0.5 eV": 2.0, "0.75 eV": 0.76, "1 eV": 0.43, "1.25 eV": 0.19, "1.5 eV": 0.3, "2 eV": 6.1, "3 eV": 8.1, "5 eV": 8.5}, "colour_CIELAB": {"L*": 63, "a*": 0, "b*": -1, "C*": 1}, "sunlight_absorbed_by_an_opaque_piece_percent": 63, "daylight_through_a_10_nm_film_percent": 47, "width_of_hyperbolic_range_eV": 0.0, "absorption_of_a_small_sphere_in_water_um2_per_um3": {"400 to 700 nm": 10, "700 to 1350 nm": 12}, "mean_interband_ε2_from_800_to_2500_nm": 0.57}, "ground_state": {"method": "r²SCAN", "program": "dft", "energy_above_hull_meV_per_atom": 0, "magnetic_order": "none"}, "notes_on_the_results": {"notes": ["The free electrons' plasma energy is 3.63 eV (3.6 across c and 3.7 along c). With the transitions between bands, the lowest plasmon lies at 1.17 eV, where the mean ε₁ rises through zero and ε₂, with the free electrons' part, is 1.1. By axis, the lowest plasmons are: 1.17 eV across c and 1.15 eV along c.", "Up to 8 eV, the mean ε₂ of the transitions between bands has a local peak of 8.6 at 4.6 eV. It is already over 1 at 0.3 eV, the lowest energy that is looked at, so no onset is given. But it falls under 1 higher up. Counting only energies below 5 eV, it stays there longest from 0.66 eV, and that stretch ends at 1.64 eV. It stays under 1 from the plasmon up to 1.64 eV, which is a clear window of 0.47 eV.", "Between 0.5 and 5 eV, a small sphere of it in water absorbs with its most prominent peak at 1.03 eV, where its cross-section for each volume is 66 μm² per μm³ and ε is −3.5 + 1.7i for the polarisation that absorbs most. The sphere's plasmon needs ε₁ near −3.5 and a small ε₂."]}, "run_times": {"this_property": ["r²SCAN single point with independent-particle optics (10 atoms, 256 k-points, 128-point k-mesh for the optics, 132 bands, k·p interpolation between the k-points): 71 s on 4 vCPUs (AMD EPYC)."]}}